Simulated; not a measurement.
{"formula": "Ba2EuNbO6", "space_group": "Fm-3m", "property": "refractive index and optical absorption", "method": {"name": "r²SCAN by independent particles, moved to HSE06's gap, without excitons, local fields, phonons or spin–orbit coupling", "program": "dft", "known_error": "We have no test on magnets, and in our tests on 54 other crystals with direct gaps over 1.2 eV, it missed the refractive index measured below the gap by 3% on average."}, "notes": ["Spin–orbit coupling, which is left out, splits a partly filled f shell, and may change the gap and this spectrum markedly.", "The onsets share the error of HSE06's gap. We have no test on trivalent europium, whose empty 4f level may set the gap, and in our tests on three chalcogenides of divalent europium, whose gaps start from 4f levels, HSE06 was 1 to 1.5 eV narrower than the measured gap.", "Coordinates of k are in the reciprocal axes of the conventional cell.", "The remaining notes are on the crystal's structure and ground state.", "A real form can lie above another if it is made at high pressure or temperature. DFT can also misrank two forms, as r²SCAN puts rutile above anatase, and hcp Co above bcc.", "r²SCAN puts Eu's filled 4f levels too high, which narrows the gap of a compound of divalent Eu or closes it, and its volume can be 5% too small. It also binds trivalent Eu too weakly, by about 0.6 eV for each Eu atom beyond its usual error, in our test against measurement.", "Beside the open 4f shell of trivalent Ce, Eu or Yb, the gap in r²SCAN usually opens at the 4f levels, and was 4 to 8 times too narrow in our tests on five oxides.", "r²SCAN can choose the wrong magnetic order, or give one to a crystal that really has none."], "caution": "Some of these results are doubtful; see the notes after them.", "structure": {"cell": {"a": 8.538}, "sites": [["Ba", "8c", 0.25, 0.25, 0.25], ["Eu", "4a", 0, 0, 0], ["Nb", "4b", 0.5, 0.5, 0.5], ["O", "24e", 0.2665, 0, 0]], "relaxed_in": "r²SCAN", "starting_structure": "a calculated one from the Materials Project"}, "values": {"refractive_index_at_long_wavelengths": 1.96, "electronic_permittivity": 3.85, "refractive_index_at_589_nm": 2.0, "abbe_number": 36, "onset_of_direct_absorption_at_1_per_μm_eV": 3.92, "onset_above_band_gap_eV": 0.17, "onset_of_direct_absorption_at_10_per_μm_eV": 3.94, "direct_absorption_at_589_nm_per_μm": 0, "efficiency_of_an_ideal_solar_cell_0.5_μm_thick_by_direct_absorption_percent": 0.1}, "ground_state": {"method": "r²SCAN", "program": "dft", "energy_above_hull_meV_per_atom": 7, "magnetic_order": "ferromagnetic", "kind_of_order_is_decided_in_this_method": false}, "notes_on_the_results": {"notes": ["Every transition is moved up by 3.13 eV, which makes the least direct gap 3.92 eV, as in HSE06. The band gap in HSE06 is 3.75 eV, and without phonons nothing is absorbed between the two.", "The transition across r²SCAN's least direct gap, at a point near k = (0.34, 0.06, 0.06), is forbidden or nearly so: its Kane energy 2|p|²/m is under 0.01 eV. No transition at that point up to 3.0 eV higher has a mean Kane energy of 1 eV. But absorption is strong just above that gap, so the transition across the least direct gap doesn't describe the edge.", "Up to 11 eV, the mean ε₂, smoothed by 0.1 eV, has peaks of 1.5 at 4.0 eV, 0.51 at 4.6 eV, 0.85 at 6.5 eV and 6.6 at 8.4 eV.", "The shift exceeds the gap that it corrects, so the strength of the absorption near the edge is uncertain. Where that absorption is strong, the index is uncertain too, even at long wavelengths. In a magnet one shift for all transitions is crude, and those within an ion's own shell, which colour many such crystals, are missing. Its magnetic order, with its orbitals, has less symmetry than the given structure, and so adds to any difference between polarisations. Domains, or warmth, would average that part out. r²SCAN misplaces the f levels of Eu, so the transitions from or to them are unreliable.", "The order of its spins splits polarisations that the given structure makes alike, so the spread of the onsets is unsure, and the birefringence may owe something to that order.", "The remaining notes are on the crystal's structure and ground state.", "The crystal lies 7 meV per atom above another structure of this formula, one from the Materials Project in space group I4/m.", "Its Eu has a moment of about 6 μB, which marks it as trivalent, or nearly so. The real trivalent ion has no moment in its ground state, since its orbital moment, which is left out here, cancels its spin. r²SCAN also puts its one empty majority-spin 4f level at or just above the Fermi level, which closes any real gap or makes it far too narrow.", "The magnetic order is undecided, since the lowest states are too close to rank with confidence.", "The gap depends on the order: in r²SCAN and on the same k-points, another state, with opposed spins and no net moment, has a gap that is 0.06 eV wider.", "A distortion to a lower symmetry strains the crystal by up to 0.5% and shifts atoms by up to 0.01 Å, which is averaged out in the structure that is given."]}, "run_times": {"this_property": ["HSE06 single point with band energies (10 atoms, 50 k-points, bands at 4 k-points, spin-polarised): 28 s on 16 vCPUs (AMD EPYC).", "r²SCAN single point with independent-particle optics (10 atoms, 6×6×6 k-mesh, 106 bands, k·p interpolation between the k-points, spin-polarised): 61 s on 4 vCPUs (AMD EPYC).", "r²SCAN single point with independent-particle optics (10 atoms, 6×6×6 k-mesh, 1 k-point for the optics, 41 empty bands, spin-polarised): 47 s on 4 vCPUs (AMD EPYC).", "Together these used 15 vCPU-minutes."]}}